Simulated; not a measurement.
{"formula": "BaNi2As2", "space_group": "I4/mmm", "property": "surface energy and work function", "of": {"face": "(1 0 1)", "termination": "As, with Ni at 0.36 Å beneath it as cut"}, "method": {"name": "r²SCAN on a slab", "program": "dft", "known_error": "In our r²SCAN tests, work functions were 0.2 eV too low on average and up to 0.7 (37 faces of 16 crystals), and five elements' mean surface energies within 21% of measurement; compounds' are untested."}, "notes": ["Those differ slightly, which adds to the error of any difference between the runs, and can by itself fail a check.", "The slab has no spin, so any moment that Ni would take up at the face is left out.", "The surface stress is rough: in our test on one face of a metal, it went from 0.8 to 1.9 N/m with the mesh and the thickness.", "The cut breaks 15.4 Ba–As (3.45 Å), 7.7 Ni–As (2.34 Å) and 7.7 Ni–Ni (2.90 Å) bonds per nm², for the two new faces together.", "The slab is bare and stoichiometric. A learned potential (PET-OMat) chose its cut and starting positions, from which r²SCAN relaxed it, with its middle held. A reconstruction may have been missed, and no other thickness was tried."], "structure": {"cell": {"a": 4.098, "c": 11.97}, "sites": [["Ba", "2a", 0, 0, 0], ["Ni", "4d", 0, 0.5, 0.25], ["As", "4e", 0, 0, 0.3438]], "relaxed_in": "r²SCAN", "starting_structure": "a calculated one from the Materials Project", "slab": {"atoms": 20, "thickness_A": 15.5, "surface_cell": {"a": 4.1, "b": 6.65, "gamma": 107.9}}}, "values": {"surface_energy_J_per_m2": 0.73, "work_function_eV": 4.13, "tensile_surface_stress_averaged_over_directions_N_per_m": 1.3, "outer_atoms_move_out_from_slab_middle_A": {"As": 0.05}}, "ground_state": {"method": "r²SCAN", "program": "dft", "energy_above_hull_meV_per_atom": 0, "magnetic_order": "none"}, "notes_on_the_results": {"notes": ["Another cut of this face gives 0.78 J/m²."]}, "run_times": {"this_property": ["The learned potential PET-OMat, first guess at the structure, which DFT may not use (5 atoms): 8 s on 4 vCPUs (AMD EPYC).", "The learned potential PET-OMat, screening and relaxations of candidate slabs, 3 runs (at most 112 atoms): from 67 s (1 face) to 2.9 min (12 faces) on 16 vCPUs, summing to 5.3 min.", "r²SCAN relaxation in a fixed cell (30 atoms, 45 k-points, cell with vacuum, 5 steps): 54 s on 16 vCPUs (AMD EPYC).", "r²SCAN single point, 3 runs: from 81 s (10 atoms, 1,100 k-points) to 4.8 min (30 atoms, 98 k-points, cell with vacuum) on 4 vCPUs, summing to 7.9 min.", "r²SCAN relaxation in a fixed cell, 3 runs (cell with vacuum): from 38 s (20 atoms, 81 k-points, 4 steps) to 2.8 min (40 atoms, 30 k-points, 5 steps) on 16 vCPUs (Intel Xeon), summing to 4.5 min.", "r²SCAN single point (30 atoms, 100 k-points, cell with vacuum): 2.6 min on 16 vCPUs (Intel Xeon).", "r²SCAN single point, 3 runs: from 49 s (10 atoms, 1,071 k-points) to 3.1 min (40 atoms, 63 k-points, cell with vacuum) on 16 vCPUs (Intel Xeon), summing to 5.2 min.", "r²SCAN single point (5 atoms, 3,332 k-points): 1.7 min on 4 vCPUs (Intel Xeon).", "Together these used 5.6 vCPU-hours.", "These runs were for 4 cuts of its faces together."]}}